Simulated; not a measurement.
{"formula": "Ni3PtSi4", "space_group": "Pm", "property": "relaxed structure and formation energy", "method": {"name": "r²SCAN", "program": "dft", "known_error": "On alloys and other crystals with few anions or none in our tests, it missed measured formation enthalpies by 0.05 eV per atom and volumes by 1.5% on average. Its competing phases and elements may have used one too. Put on one zero, their energies agreed within 0.13 meV per atom in nine of ten, but about one magnetic run in fifty ended in another state."}, "notes": ["A learned potential took the relaxation's first steps, and DFT finished it. No distortion of lower symmetry was looked for, except any that an order of spins or orbitals brings, so the crystal may be unstable against one.", "The values with spin–orbit coupling rest on a further run, with no atom moved. All the others leave it out.", "The hull is built from a list of measured and predicted phases of these elements, in the same method. Most of those were relaxed by a learned potential and then loosely by DFT, which in a few left the potential's cell as it was.", "In our tests the cohesive energies of 22 transition metals missed by 0.4 eV per atom on average, and a compound carries its elements' errors in proportion.", "The states at the Fermi level are averaged over about 0.1 eV.", "A label such as Ni1 counts that element's sites, in the structure's order.", "The formation energy is relative to ferromagnetic fcc Ni, fcc Pt and diamond Si.", "Our list of phases has no other structure of this formula, so none was compared."], "structure": {"cell": {"a": 5.222, "b": 3.413, "c": 5.712, "beta": 90.22}, "sites": [["Ni", "1a", 0, 0, 0], ["Ni", "1a", 0.4937, 0, 0.8878], ["Ni", "1b", 0.5074, 0.5, 0.5102], ["Pt", "1b", 0.007, 0.5, 0.3851], ["Si", "1a", 0.3389, 0, 0.2704], ["Si", "1a", 0.8146, 0, 0.6292], ["Si", "1b", 0.1911, 0.5, 0.7905], ["Si", "1b", 0.6756, 0.5, 0.1011]], "relaxed_in": "r²SCAN", "before_relaxation": {"source": "a guess, made by putting other elements into another crystal's structure, and relaxing or resizing it with learned potentials", "space_group": "Pm", "cell": {"a": 5.243, "b": 3.384, "c": 5.741, "beta": 90.19}, "sites": [["Ni", "1a", 0, 0, 0], ["Ni", "1a", 0.4943, 0, 0.8891], ["Ni", "1b", 0.5075, 0.5, 0.5105], ["Pt", "1b", 0.0074, 0.5, 0.386], ["Si", "1a", 0.3381, 0, 0.269], ["Si", "1a", 0.8153, 0, 0.6316], ["Si", "1b", 0.1911, 0.5, 0.7889], ["Si", "1b", 0.6764, 0.5, 0.1043]]}}, "values": {"formation_energy_eV_per_atom": -0.524, "energy_above_hull_meV_per_atom": 8, "cohesive_energy_eV_per_atom": 5.31, "band_gap_eV": 0.0, "states_at_fermi_level_per_eV_per_atom": 0.26, "unenhanced_sommerfeld_coefficient_mJ_per_K2_per_mol_of_atoms": 0.62, "density_g_per_cm3": 7.89, "volume_Å3_per_atom": 12.72, "magnetic_order": "none", "formation_energy_with_spin_orbit_eV_per_atom": -0.52, "band_gap_with_spin_orbit_eV": 0.0, "states_at_fermi_level_with_spin_orbit_per_eV_per_atom": 0.27, "dimensions_of_bonding": 3, "is_polar": true, "nearest_neighbours_Å": {"Ni–Si": 2.24, "Pt–Si": 2.37}, "neighbours": {"Ni1 and Ni3": "6 Si at 2.30 to 2.50 Å, 2 Ni at 2.66 to 2.75 Å and 2 Pt at 2.71 to 2.78 Å", "Ni2": "6 Si at 2.24 to 2.39 Å and 4 Ni (1 at 2.66, 1 at 2.72 and 2 at 2.75 Å)", "Pt": "6 Si at 2.37 to 2.52 Å and 4 Ni (2 at 2.71 and 2 at 2.78 Å)", "Si1 and Si2": "4 Ni at 2.24 to 2.44 Å, 2 Pt at 2.42 to 2.52 Å and 2 Si at 2.64 to 2.76 Å", "Si3": "5 Ni (1 at 2.30, 2 at 2.31 and 2 at 2.39 Å), 1 Pt at 2.50 Å and 2 Si at 2.76 Å", "Si4": "5 Ni (2 at 2.30, 2 at 2.47 and 1 at 2.50 Å), 1 Pt at 2.37 Å and 2 Si at 2.64 Å"}, "shortest_distances_of_other_pairs_Å": {"Pt–Pt": 3.41}, "lowest_mixture_of_other_formulas": [{"formula": "NiSi", "space_group": "Pnma", "share_of_atoms": 0.5, "formation_energy_eV_per_atom": -0.475, "structure_is_from": "the Materials Project"}, {"formula": "NiPtSi2", "space_group": "P2_1/m", "share_of_atoms": 0.5, "formation_energy_eV_per_atom": -0.589, "structure_is_by_analogy": true}], "energy_above_that_mixture_meV_per_atom": 8}, "notes_on_the_results": {"notes": ["The relaxed crystal is itself among the listed phases, one built by analogy with a form of Ni₃PtGe₄.", "No lower state came from starting with parallel spins.", "Its electrons could fill whole bands, but these overlap the next by at least 1.90 eV."]}, "run_times": {"relaxation_and_ground_state": ["The learned potential PET-OMat, first guess at the structure, which DFT may not use (8 atoms): 14 s on 4 vCPUs (AMD EPYC).", "r²SCAN single point, 4 runs (8 atoms): from 11 s (320 k-points, light settings) to 26 s (320 k-points, spin-polarised, light settings) on 4 vCPUs (AMD EPYC), summing to 67 s.", "r²SCAN single point (8 atoms, 840 k-points): 8 s on 16 vCPUs (AMD EPYC).", "r²SCAN relaxation (8 atoms, 400 k-points, 6 steps): 11 s on 16 vCPUs (AMD EPYC).", "r²SCAN single point with band energies (8 atoms, 432 k-points, bands at 572 k-points): 16 s on 16 vCPUs (AMD EPYC).", "r²SCAN single point with density of states (8 atoms, 180 k-points, 1,440-point k-mesh for the density of states): 10 s on 16 vCPUs (AMD EPYC).", "r²SCAN+SOC single point with density of states (8 atoms, 180 k-points, 1,440-point k-mesh for the density of states): 44 s on 16 vCPUs (AMD EPYC).", "Together these used 29 vCPU-minutes."]}}